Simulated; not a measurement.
{"material": "Ca3Ga5", "space_group": "Cmcm (63)", "method": "Plane-wave PAW DFT in our DFT code, on a perfect, fully ordered crystal, which may really be disordered, or stable only at another pressure or temperature. The main method, r²SCAN, relaxed it at 0 K within its space group, and searched its primitive cell for a lower electronic or magnetic state. Its Fermi surface is in r²SCAN, PBEsol, LAK (the meta-GGA of Lebeda, Aschebrock and Kümmel), HSE06 and r²SCAN with spin–orbit coupling, all from that structure and any moments, with no further search. Spin–orbit coupling is left out unless it's named. The interpolated bands were cut into sheets at a row of energies, for a thermal mean at 295 K, and Chambers's formula was summed over the electrons' semiclassical orbits on them, without magnetic breakdown. Except in any section on phonons, the scattering isn't calculated. Every state is assumed to have either the same mean free path λ or the same relaxation time, whose size then cancels from the weak-field Hall coefficient. In r²SCAN with spin–orbit coupling the sheets are the program's coarser ones, since the run with the usual ones failed. The Hall tensors for assumed scattering in r²SCAN with spin–orbit coupling, at 295 K, and any bands' parts of them, come instead from further runs, in which our own code summed the weak-field limit of Chambers's formula over the sheets' triangles, with no orbits. Those sheets were cut at the usual accuracy.", "definitions": "The Hall tensor R is that of E = (R B) × J, and is negative for electrons. Its mean is a third of its trace. The Hall density is 1/|eR|, from that mean, and counts the carriers only for a single round pocket. ρλ is the resistivity times an equal path, and its mean is that of the mean conductivity. The Hall mobility is the size of the mean R over the mean resistivity, so in an anisotropic metal it mixes directions. It's left out where the anisotropy is extreme, or puts it above the mobility for every choice of axes. The ballistic conductance is per area of the named plane. x lies along a, y in the plane of a and b, and z at right angles to both.", "tests": "Our tests, as shares of a Hall tensor's largest component (or of 0.5e-10 m³/C, if that is more), for assumed scattering: in the main method, finer meshes and sheets moved about 4,000 metals' tensors at 0 K by a median 0.3%, about one in 100 by over 10%, and the worst by 56%. Our own sum over the triangles stands in for the orbits where the usual sheets failed, where ρλ differs over tenfold between directions, or where the tensors at 0 and 295 K lie very far apart. In PBEsol, VASP with BoltzTraP2 repeated 131 cells of up to 8 atoms within a median 2.5% for equal paths and 5% for equal times, though a tenth were over about 20% off, and the worst 73%. The finer settings moved the mean transverse magnetoresistance at 100 T nm by a median 0.3% of itself and up to 20%, where it's over 0.001%. HSE06's k-mesh is twice as coarse as the others', and neither it nor the phonons' meshes were tested.", "lab_check": "Our Hall coefficients missed their lab check, which was fixed beforehand for equal paths. In 15 nonmagnetic compounds at room temperature, two of them silicides and none an aluminide, the main method's differed from the measured ones by a median 59%, with one sign wrong, and 5 of 14 elements' signs were wrong too. For equal times the compounds' differed by 57%, with no sign wrong. With the phonons' own scattering they differed by 39%, with no sign wrong, in the 14 that gave a value. Most of the measurements are of films or were read off figures, and three doubtful ones were left out. Other studies of three of our worst misses, which we looked for only afterwards, differ from those used by up to tenfold and lie nearer to ours, so these figures may overstate our errors up to twofold.", "series": ["The Ca–Ga system: Hall coefficients"], "doubts": ["Some of these results are doubtful; see the notes after them."], "with_the_phonons'_scattering": "Its phonons weren't calculated, so its stability is unchecked too.", "Hall_coefficient_at_295_K_for_assumed_scattering_1e-10_m3_C": {"r²SCAN": {"equal_mean_free_paths": {"field along a": -1.6, "field along b": 8.2, "field along c": 7.01, "mean": 4.54}, "equal_relaxation_times": {"field along a": -3.6, "field along b": 7.18, "field along c": 10.3, "mean": 4.63}}, "PBEsol": {"equal_mean_free_paths": {"field along a": 0.095, "field along b": 8.84, "field along c": 8.13, "mean": 5.69}, "equal_relaxation_times": {"field along a": 1.96, "field along b": 7.18, "field along c": 10.6, "mean": 6.58}}, "LAK": {"equal_mean_free_paths": {"field along a": -1.5, "field along b": 8.17, "field along c": 7.18, "mean": 4.62}, "equal_relaxation_times": {"field along a": -4.14, "field along b": 7.08, "field along c": 11.0, "mean": 4.64}}, "HSE06": {"equal_mean_free_paths": {"field along a": -1.62, "field along b": 8.08, "field along c": 7.85, "mean": 4.77}, "equal_relaxation_times": {"field along a": -3.6, "field along b": 6.76, "field along c": 10.8, "mean": 4.64}}, "r²SCAN with spin–orbit coupling": {"equal_mean_free_paths": {"field along a": -1.93, "field along b": 8.24, "field along c": 7.09, "mean": 4.47}, "equal_relaxation_times": {"field along a": -4.05, "field along b": 7.22, "field along c": 10.4, "mean": 4.54}}}, "its_mean_for_equal_paths": {"sign": "All 5 methods with a value have it positive, though they share that assumption.", "range_across_methods_1e-10_m3_C": 1.22, "as_percent_of_their_mean_size": 25.0}, "from_that_mean": {"r²SCAN": {"sign": "as of holes", "Hall_density_1e22_per_cm3": 1.38, "Hall_density_per_atom": 0.305, "Hall_mobility_for_each_nm_of_path_cm2_V_s": 1.41}, "PBEsol": {"sign": "as of holes", "Hall_density_1e22_per_cm3": 1.1, "Hall_density_per_atom": 0.243, "Hall_mobility_for_each_nm_of_path_cm2_V_s": 1.84}, "LAK": {"sign": "as of holes", "Hall_density_1e22_per_cm3": 1.35, "Hall_density_per_atom": 0.299, "Hall_mobility_for_each_nm_of_path_cm2_V_s": 1.43}, "HSE06": {"sign": "as of holes", "Hall_density_1e22_per_cm3": 1.31, "Hall_density_per_atom": 0.29, "Hall_mobility_for_each_nm_of_path_cm2_V_s": 1.48}, "r²SCAN with spin–orbit coupling": {"sign": "as of holes", "Hall_density_1e22_per_cm3": 1.4, "Hall_density_per_atom": 0.309, "Hall_mobility_for_each_nm_of_path_cm2_V_s": 1.38}}, "by_band_in_r²SCAN_for_equal_paths": {"about": "The bands near the Fermi level, upwards in energy, but for those with next to no part. Two that a screw axis sticks together on a face of the zone count as one.", "bands": [{"percent_of_the_conductivity": 0.1, "part_of_the_mean_Hall_coefficient_1e-10_m3_C": 0.095}, {"percent_of_the_conductivity": 46.2, "part_of_the_mean_Hall_coefficient_1e-10_m3_C": 6.52}, {"percent_of_the_conductivity": 53.7, "part_of_the_mean_Hall_coefficient_1e-10_m3_C": -2.08}]}, "magnetoresistance": {"about": "The rise of the resistivity in a field, in % and to no finer than 0.001, for equal paths. It depends only on the field times the path. A mean is over fields and currents along x, y and z. These values have no lab check.", "transverse_mean": {"r²SCAN": {"100 T nm": 1.8, "1000 T nm": 57.0}, "PBEsol": {"100 T nm": 2.3, "1000 T nm": 60.0}, "LAK": {"100 T nm": 1.9, "1000 T nm": 56.0}, "HSE06": {"100 T nm": 1.8, "1000 T nm": 59.0}, "r²SCAN with spin–orbit coupling": {"100 T nm": 2.2, "1000 T nm": 67.0}}, "longitudinal_mean": {"r²SCAN": {"100 T nm": 0.68, "1000 T nm": 12.0}, "PBEsol": {"100 T nm": 0.74, "1000 T nm": 12.0}, "LAK": {"100 T nm": 0.68, "1000 T nm": 12.0}, "HSE06": {"100 T nm": 0.67, "1000 T nm": 12.0}, "r²SCAN with spin–orbit coupling": {"100 T nm": 0.64, "1000 T nm": 10.0}}, "in_r²SCAN_at_100_T_nm": {"field along x": {"current along x": 0.23, "current along y": 0.99, "current along z": 1.3}, "field along y": {"current along x": 1.4, "current along y": 0.88, "current along z": 4.5}, "field along z": {"current along x": 0.82, "current along y": 1.9, "current along z": 0.93}}}, "Fermi_surface": {"r²SCAN": {"rho_lambda_1e-16_ohm_m2": {"along a": 18.1, "along b": 66.6, "along c": 44.0, "mean": 32.2}, "mean_speed_1e5_m_s": 5.64, "ballistic_conductance_1e15_S_m2": {"(001)": 0.185, "(100)": 0.337, "(010)": 0.152, "(110)": 0.315, "(101)": 0.328, "(011)": 0.166, "(111)": 0.309}}, "PBEsol": {"rho_lambda_1e-16_ohm_m2": {"along a": 18.3, "along b": 56.2, "along c": 40.8, "mean": 31.0}, "mean_speed_1e5_m_s": 5.21, "ballistic_conductance_1e15_S_m2": {"(001)": 0.198, "(100)": 0.338, "(010)": 0.169, "(110)": 0.319, "(101)": 0.329, "(011)": 0.181, "(111)": 0.312}}, "LAK": {"rho_lambda_1e-16_ohm_m2": {"along a": 18.1, "along b": 68.7, "along c": 43.2, "mean": 32.3}, "mean_speed_1e5_m_s": 5.78, "ballistic_conductance_1e15_S_m2": {"(001)": 0.187, "(100)": 0.336, "(010)": 0.15, "(110)": 0.314, "(101)": 0.327, "(011)": 0.166, "(111)": 0.308}}, "HSE06": {"rho_lambda_1e-16_ohm_m2": {"along a": 17.8, "along b": 65.4, "along c": 46.1, "mean": 32.2}, "mean_speed_1e5_m_s": 6.4, "ballistic_conductance_1e15_S_m2": {"(001)": 0.179, "(100)": 0.34, "(010)": 0.153, "(110)": 0.318, "(101)": 0.33, "(011)": 0.165, "(111)": 0.311}}, "r²SCAN with spin–orbit coupling": {"rho_lambda_1e-16_ohm_m2": {"along a": 18.1, "along b": 66.3, "along c": 45.0, "mean": 32.4}, "mean_speed_1e5_m_s": 5.6, "ballistic_conductance_1e15_S_m2": {"(001)": 0.18, "(100)": 0.336, "(010)": 0.152, "(110)": 0.315, "(101)": 0.327, "(011)": 0.166, "(111)": 0.308}}}, "at_0_K": {"Hall_coefficient_1e-10_m3_C": {"r²SCAN": {"equal_mean_free_paths": {"field along a": -2.04, "field along b": 7.73, "field along c": 7.76, "mean": 4.48}, "equal_relaxation_times": {"field along a": -3.59, "field along b": 7.1, "field along c": 10.1, "mean": 4.55}}}, "largest_change_of_a_component_with_finer_meshes_and_sheets_in_r²SCAN": {"equal_mean_free_paths": {"1e-10_m3_C": 0.083, "percent_of_the_largest_component": 1.1}, "equal_relaxation_times": {"1e-10_m3_C": 0.033, "percent_of_the_largest_component": 0.3}}}, "copper_calculated_likewise": {"Hall_coefficient_at_295_K_1e-10_m3_C": {"with_the_phonons'_scattering": {"r²SCAN": -0.399, "PBEsol": -0.389, "RPBE": -0.477}, "equal_mean_free_paths": {"r²SCAN": -0.357, "PBEsol": -0.358, "LAK": -0.35, "HSE06": -0.375}, "equal_relaxation_times": {"r²SCAN": -0.452, "PBEsol": -0.453, "LAK": -0.444, "HSE06": -0.472}}, "transverse_magnetoresistance_at_100_T_nm_percent": {"r²SCAN": 0.027, "PBEsol": 0.027, "LAK": 0.027, "HSE06": 0.028}}, "structure_in_r²SCAN": {"conventional_cell": {"lengths_A": [4.4299, 10.7061, 14.938], "angles_deg": [90.0, 90.0, 90.0]}, "primitive_vectors_A": [[2.2149, -5.353, 0.0], [2.2149, 5.353, 0.0], [0.0, 0.0, 14.938]], "fractional_sites": [["Ca", 0.8703, 0.1297, 0.25], ["Ca", 0.1297, 0.8703, 0.75], ["Ca", 0.5893, 0.4107, 0.1095], ["Ca", 0.4107, 0.5893, 0.6095], ["Ca", 0.5893, 0.4107, 0.3905], ["Ca", 0.4107, 0.5893, 0.8905], ["Ga", 0.1644, 0.8356, 0.25], ["Ga", 0.8356, 0.1644, 0.75], ["Ga", 0.8841, 0.1159, 0.0334], ["Ga", 0.1159, 0.8841, 0.5334], ["Ga", 0.8841, 0.1159, 0.4666], ["Ga", 0.1159, 0.8841, 0.9666], ["Ga", 0.7079, 0.2921, 0.5996], ["Ga", 0.2921, 0.7079, 0.0996], ["Ga", 0.7079, 0.2921, 0.9004], ["Ga", 0.2921, 0.7079, 0.4004]]}, "notes_on_the_results": {"doubts": ["In HSE06 the program warned of a possible lower state, with a gap or unpaired spins, though true metals can get that warning too. None was searched for.", "In r²SCAN its ρλ differs 3.7-fold between directions, so a polycrystal's Hall coefficient can lie far from this mean."]}, "run_times": ["r²SCAN relaxation of the crystal, with a search for lower electronic states, in our DFT code (16 atoms): 612 s on 32 vCPUs (Intel Xeon).", "r²SCAN Fermi sheets at 295 K, with their orbits in a magnetic field, in our DFT code (16 atoms): 393 s on 16 vCPUs (Intel Xeon).", "r²SCAN Fermi sheets at 0 K, with their orbits in a magnetic field, in our DFT code, 2 runs (16 atoms): 82 to 150 s each on 16 vCPUs (AMD EPYC, Intel Xeon).", "PBEsol Fermi sheets at 295 K, with their orbits in a magnetic field, in our DFT code (16 atoms): 178 s on 16 vCPUs (AMD EPYC).", "LAK Fermi sheets at 295 K, with their orbits in a magnetic field, in our DFT code (16 atoms): 190 s on 16 vCPUs (AMD EPYC).", "HSE06 Fermi sheets at 295 K, with their orbits in a magnetic field, in our DFT code (16 atoms): 216 s on 16 vCPUs (AMD EPYC).", "r²SCAN with spin–orbit coupling Fermi sheets at 295 K, with their orbits in a magnetic field, in our DFT code, in which at least one calculation stopped for want of memory: 251 s on 16 vCPUs (AMD EPYC).", "r²SCAN with spin–orbit coupling Fermi sheets at 295 K, with their orbits in a magnetic field, in our DFT code (16 atoms): 455 s on 16 vCPUs (Intel Xeon).", "r²SCAN with spin–orbit coupling Fermi sheets at 295 K, for the sum over their triangles, in our DFT code, 2 runs (16 atoms): 548 to 1,470 s each on 16 vCPUs (Intel Xeon)."]}